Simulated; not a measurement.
{"material": "Fm-3m Au(111) on Pnma NiGe(101)", "family": "joints between two conductors", "design": {"substrate": "NiGe", "film": "Au", "fit": 1}, "method": "One abrupt interface between two stoichiometric slabs in vacuum, at 0 K, with the film strained to the substrate. Indices are on the axes of each space group's standard setting. Each crystal was relaxed beforehand in r²SCAN+rVV10 in VASP. The learned potential PET-MAD ranked its faces and endings, and with D3 chose the arrangement, and but for magnetic metals and some other magnets set the film's thinning and inner displacements and each slab's far face, which DFT holds as they are. r²SCAN+rVV10 in our DFT code (PAW, 480 eV, dipole correction) relaxed up to 6 Å on each side of the interface, and the same atoms of each slab alone, for up to three pairs of endings. The values are those of the pair with the highest work of separation less the cost of its two cuts, which is the potential's less what the bare slabs gain in DFT.", "check_against_measurements": {"summary": "The works were compared with published values for 30 pairs. The 6 pairs of solid elements, whose values rest on estimated surface energies, were 0.27 J/m² off (root mean square), but the 24 of a metal on a carbide, nitride or boride, mostly measured as liquid drops and then raised by 28% (the median by which the solid metals' calculated surface energies exceed their liquids' measured surface tensions), were 1.3 J/m² too high on average, and their differences hardly beat predicting none (1.15 against 1.26 J/m²). The work functions of 41 faces, nearly all of elements, were 0.31 eV off, and 0.11 eV too low on average. Works between other compounds, and the distance, are unchecked. About a fifth of the library was added after this comparison: most of its magnets, ordered alloys and semimetals, every crystal of over 24 atoms, and those with Pr, Nd or a noble gas.", "properties": {"work of separation": {"bar": "missed, with an error in a change of 1.18 J/m², against a bar of 0.45 and 1.44 for predicting no change", "least_change_taken_as_resolved": "1.45 J/m²"}, "contact potential": {"bar": "missed, with an error in a change of 0.41 eV, against a bar of 0.30 and 0.82 for predicting no change", "least_change_taken_as_resolved": "0.45 eV"}}}, "warnings": ["Nothing tests how far the two crystals would react in time, or whether this interface could be grown. Other faces, endings or oxygen contents can give very different values."], "substrate": {"formula": "NiGe", "space_group": "Pnma", "lattice_lengths_A": [5.315, 3.426, 5.777], "face": "(101)", "cells_in_the_ending": 1, "outer_planes_before_relaxing": "Ni₂Ge, Ge at 0.8 Å, Ge at 1.6 Å, Ni₂Ge at 2.4 Å", "on_the_relaxed_bare_face": "each element's outermost atom lies at a depth of 0.0 Å for Ge and 0.1 Å for Ni", "bare_work_function_eV": 4.74}, "film": {"formula": "Au", "space_group": "Fm-3m", "lattice_lengths_A": [4.112, 4.112, 4.112], "face": "(111)", "cells_in_the_ending": 1, "outer_planes_before_relaxing": "Au, Au at 2.4 Å", "note": "The lattice lengths are the unstrained crystal's, and the bare levels the strained film's.", "bare_work_function_eV": 5.29}, "fit": "11 cells of Au(111) on 3 of NiGe(101), with [2-31] along [10-1], in 80.7 Å² and 127 atoms; the film is strained by +3.5% and −3.2% in the plane and −0.2% along its normal", "values": {"work_of_separation_J_per_m2": 2.44, "shortest_distance_across_A": 2.52, "contact_potential_eV": 0.55}, "standard_errors": {"work_of_separation_J_per_m2": 0.07, "contact_potential_eV": 0.13, "shortest_distance_across_A": 0.03}, "definitions": {"work_of_separation_J_per_m2": "The energy to part the interface into two relaxed slabs, with the film still strained.", "shortest_distance_across_A": "The shortest distance between an atom of the substrate and one of the film.", "contact_potential_eV": "The film's work function less the substrate's, on the bare faces that join.", "standard_errors": "Rough allowances for tied endings, a field in a slab, charge in r²SCAN's bands or a semimetal's gap on the k-mesh. They aren't statistical, and leave out the method's own error."}, "search": ["the learned potential PET-MAD, with D3's dispersion, relaxed 32 placings of 2 pairs of endings, and has a work of separation of 2.42 J/m² for this one", "NiGe ends, before relaxing and in one cell of its face, in Ni₂Ge, Ge at 0.8 Å, Ge at 1.6 Å, Ni₂Ge at 2.4 Å"], "other_endings": ["in the same DFT with NiGe ending in Ge, Ni₂Ge at 0.8 Å, Ni₂Ge at 2.3 Å, which ranks 0.02 J/m² behind: contact potential +0.29 eV and work of separation 2.29 J/m², with a bare work function of 4.99 eV for NiGe and Au–Ge nearest across (its joined cell's furthest atom, of Au, moved 0.90 Å)", "another pair of endings ties with the first, in this ranking or in the potential's alone, so its values could have come first"], "bonding": "shortest distance across 2.52 Å (Au–Ge, the film's atom first); contacts within 1.17 times their covalent radii and 0.7 Å of both atoms' shortest: Au–Ge 8.7 per nm² at 2.52–2.99 Å, Au–Ni 18.6 per nm² at 2.52–3.03 Å", "structure": {"cell_A": [[0.0, 7.85, 0.0], [-10.277, 0.0, 0.0], [0.0, 0.0, 35.84]], "symbols": "Ni Ni Ge Ge Ge Ge Ni Ni Ni Ni Ge Ge Ge Ge Ni Ni Ni Ni Ge Ge Ge Ge Ni Ni Ni Ni Ge Ge Ge Ge Ni Ni Ni Ni Ge Ge Ge Ge Ni Ni Ni Ni Ge Ge Ge Ge Ni Ni Ni Ni Ge Ge Ge Ge Ni Ni Ni Ni Ge Ge Ge Ge Ni Ni Ni Ni Ge Ge Ge Ge Ni Ni Au Au Au Au Au Au Au Au Au Au Au Au Au Au Au Au Au Au Au Au Au Au Au Au Au Au Au Au Au Au Au Au Au Au Au Au Au Au Au Au Au Au Au Au Au Au Au Au Au Au Au Au Au Au Au", "substrate_atoms": 72, "positions_from_the_learned_potential_A": [[-4.28, 3.75, 7.13], [-6.0, 7.66, 7.18], [-4.28, 1.44, 6.99], [-4.28, 6.05, 7.62], [-5.99, 3.99, 8.61], [-5.99, 0.8, 9.26], [-4.28, 2.42, 9.41], [-6.0, 6.31, 9.43], [-4.28, 0.19, 10.88], [-6.0, 4.07, 10.94], [-4.28, 5.72, 10.99], [-4.28, 2.52, 11.7], [-5.99, 0.42, 12.51], [-6.0, 5.09, 13.2], [-4.28, 6.73, 13.27], [-6.0, 2.77, 13.32], [-4.26, 4.51, 14.77], [-5.99, 0.51, 14.81], [-4.29, 2.18, 14.91], [-4.27, 6.85, 15.6], [-6.01, 4.78, 16.38], [-5.91, 1.49, 17.14], [-4.34, 3.23, 17.02], [-6.04, 7.03, 17.11], [-0.86, 3.75, 7.13], [-2.57, 7.66, 7.18], [-0.86, 1.44, 6.99], [-0.86, 6.05, 7.62], [-2.57, 3.99, 8.61], [-2.57, 0.8, 9.26], [-0.85, 2.42, 9.41], [-2.57, 6.31, 9.43], [-0.86, 0.19, 10.88], [-2.57, 4.07, 10.94], [-0.86, 5.72, 10.99], [-0.86, 2.52, 11.7], [-2.57, 0.42, 12.52], [-2.55, 5.09, 13.2], [-0.85, 6.74, 13.28], [-2.57, 2.77, 13.32], [-0.83, 4.55, 14.82], [-2.57, 0.54, 14.83], [-0.86, 2.2, 14.9], [-0.87, 6.87, 15.62], [-2.58, 4.78, 16.53], [-2.56, 1.62, 17.15], [-0.82, 3.24, 17.0], [-2.58, 7.08, 17.17], [-7.71, 3.75, 7.13], [-9.42, 7.66, 7.18], [-7.71, 1.44, 6.99], [-7.71, 6.05, 7.62], [-9.42, 3.99, 8.61], [-9.42, 0.8, 9.26], [-7.71, 2.42, 9.41], [-9.42, 6.31, 9.43], [-7.71, 0.19, 10.88], [-9.42, 4.07, 10.94], [-7.71, 5.72, 10.99], [-7.71, 2.52, 11.7], [-9.42, 0.42, 12.5], [-9.43, 5.09, 13.18], [-7.72, 6.73, 13.26], [-9.41, 2.77, 13.33], [-7.76, 4.5, 14.78], [-9.43, 0.53, 14.8], [-7.69, 2.17, 14.92], [-7.75, 6.85, 15.59], [-9.37, 4.81, 16.59], [-9.39, 1.62, 17.03], [-7.61, 3.16, 17.07], [-9.44, 7.13, 17.16], [-7.19, 3.5, 28.85], [-6.9, 1.83, 26.43], [-8.47, 2.31, 24.06], [-7.25, 3.57, 21.62], [-7.14, 1.87, 19.38], [-9.06, 5.64, 28.85], [-8.77, 3.98, 26.43], [-0.06, 4.45, 24.06], [-9.16, 5.65, 21.6], [-8.94, 4.11, 19.18], [-8.13, 0.64, 28.85], [-7.83, 6.83, 26.43], [-9.41, 7.31, 24.06], [-8.21, 0.62, 21.72], [-7.82, 6.84, 19.16], [-1.59, 4.93, 28.85], [-1.29, 3.26, 26.43], [-2.87, 3.74, 24.06], [-1.66, 4.96, 21.65], [-1.37, 3.22, 19.46], [-0.65, 7.78, 28.85], [-0.36, 6.12, 26.43], [-1.93, 6.6, 24.06], [-0.74, 7.76, 21.74], [-0.64, 6.07, 19.04], [-10.0, 2.79, 28.85], [-9.7, 1.12, 26.43], [-1.0, 1.6, 24.06], [-10.02, 2.8, 21.7], [-9.85, 0.92, 19.39], [-4.39, 4.21, 28.85], [-4.1, 2.55, 26.43], [-5.67, 3.03, 24.06], [-4.46, 4.28, 21.64], [-4.26, 2.54, 19.46], [-3.46, 7.07, 28.85], [-3.16, 5.4, 26.43], [-4.74, 5.88, 24.06], [-3.55, 7.04, 21.7], [-3.34, 5.27, 19.03], [-2.52, 2.07, 28.85], [-2.23, 0.41, 26.43], [-3.8, 0.89, 24.06], [-2.61, 2.08, 21.76], [-2.34, 0.42, 19.44], [-6.26, 6.35, 28.85], [-5.97, 4.69, 26.43], [-7.54, 5.17, 24.06], [-6.37, 6.32, 21.62], [-6.09, 4.68, 18.96], [-5.32, 1.36, 28.85], [-5.03, 7.54, 26.43], [-6.6, 0.17, 24.06], [-5.45, 1.35, 21.73], [-5.03, 7.53, 19.36]], "relaxed_positions_A": [[-4.28, 3.75, 7.13], [-6.0, 7.66, 7.18], [-4.28, 1.44, 6.99], [-4.28, 6.05, 7.62], [-5.99, 3.99, 8.61], [-5.99, 0.8, 9.26], [-4.28, 2.42, 9.41], [-6.0, 6.31, 9.43], [-4.28, 0.19, 10.88], [-6.0, 4.07, 10.94], [-4.28, 5.72, 10.99], [-4.28, 2.52, 11.7], [-6.0, 0.43, 12.49], [-6.01, 5.1, 13.18], [-4.28, 6.74, 13.28], [-6.0, 2.78, 13.32], [-4.27, 4.5, 14.75], [-6.0, 0.5, 14.8], [-4.28, 2.16, 14.9], [-4.28, 6.83, 15.61], [-6.0, 4.78, 16.39], [-5.9, 1.51, 17.13], [-4.29, 3.22, 16.98], [-6.04, 7.04, 17.11], [-0.86, 3.75, 7.13], [-2.57, 7.66, 7.18], [-0.86, 1.44, 6.99], [-0.86, 6.05, 7.62], [-2.57, 3.99, 8.61], [-2.57, 0.8, 9.26], [-0.85, 2.42, 9.41], [-2.57, 6.31, 9.43], [-0.86, 0.19, 10.88], [-2.57, 4.07, 10.94], [-0.86, 5.72, 10.99], [-0.86, 2.52, 11.7], [-2.57, 0.43, 12.5], [-2.55, 5.1, 13.18], [-0.85, 6.76, 13.28], [-2.57, 2.78, 13.32], [-0.83, 4.52, 14.78], [-2.57, 0.52, 14.81], [-0.86, 2.17, 14.9], [-0.86, 6.84, 15.61], [-2.56, 4.78, 16.5], [-2.55, 1.59, 17.13], [-0.85, 3.22, 16.98], [-2.57, 7.07, 17.16], [-7.71, 3.75, 7.13], [-9.42, 7.66, 7.18], [-7.71, 1.44, 6.99], [-7.71, 6.05, 7.62], [-9.42, 3.99, 8.61], [-9.42, 0.8, 9.26], [-7.71, 2.42, 9.41], [-9.42, 6.31, 9.43], [-7.71, 0.19, 10.88], [-9.42, 4.07, 10.94], [-7.71, 5.72, 10.99], [-7.71, 2.52, 11.7], [-9.42, 0.44, 12.49], [-9.42, 5.1, 13.16], [-7.72, 6.75, 13.27], [-9.41, 2.78, 13.33], [-7.75, 4.48, 14.78], [-9.43, 0.52, 14.78], [-7.69, 2.15, 14.93], [-7.75, 6.84, 15.6], [-9.39, 4.79, 16.57], [-9.4, 1.61, 17.01], [-7.62, 3.18, 17.06], [-9.46, 7.13, 17.16], [-7.16, 3.46, 28.8], [-6.87, 1.8, 26.37], [-8.44, 2.28, 24.01], [-7.27, 3.55, 21.6], [-7.19, 1.87, 19.35], [-9.03, 5.6, 28.8], [-8.74, 3.94, 26.37], [-0.03, 4.42, 24.01], [-9.16, 5.64, 21.58], [-8.97, 4.16, 19.15], [-8.1, 0.61, 28.8], [-7.8, 6.79, 26.37], [-9.38, 7.27, 24.01], [-8.21, 0.59, 21.69], [-7.82, 6.86, 19.14], [-1.56, 4.89, 28.8], [-1.26, 3.22, 26.37], [-2.84, 3.7, 24.01], [-1.65, 4.94, 21.65], [-1.4, 3.24, 19.45], [-0.62, 7.74, 28.8], [-0.33, 6.08, 26.37], [-1.9, 6.56, 24.01], [-0.75, 7.73, 21.71], [-0.66, 6.1, 19.07], [-9.97, 2.75, 28.8], [-9.67, 1.08, 26.37], [-0.97, 1.56, 24.01], [-10.02, 2.78, 21.67], [-9.89, 0.93, 19.38], [-4.36, 4.18, 28.8], [-4.07, 2.51, 26.37], [-5.64, 2.99, 24.01], [-4.46, 4.25, 21.62], [-4.3, 2.53, 19.44], [-3.43, 7.03, 28.8], [-3.13, 5.37, 26.37], [-4.71, 5.84, 24.01], [-3.55, 7.0, 21.69], [-3.36, 5.27, 19.02], [-2.49, 2.03, 28.8], [-2.2, 0.37, 26.37], [-3.77, 0.85, 24.01], [-2.61, 2.07, 21.74], [-2.37, 0.42, 19.44], [-6.23, 6.32, 28.8], [-5.94, 4.65, 26.37], [-7.51, 5.13, 24.01], [-6.37, 6.3, 21.61], [-6.12, 4.68, 18.99], [-5.29, 1.32, 28.8], [-5.0, 7.51, 26.37], [-6.57, 0.14, 24.01], [-5.44, 1.33, 21.71], [-5.05, 7.52, 19.37]], "largest_force_eV_per_A": 0.017}, "run_times": ["structure search with the learned potential PET-MAD and D3 (127 atoms): 146 s on 16 vCPUs (AMD EPYC).", "r²SCAN+rVV10 relaxation of a slab in our DFT code, 5 runs (55 to 127 atoms): 70 to 627 s each on 16 vCPUs (Intel Xeon).", "r²SCAN+rVV10 single point of a slab in our DFT code, 5 runs (55 to 127 atoms): 79 to 744 s each on 16 vCPUs (Intel Xeon)."]}